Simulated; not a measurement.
{"material": "amorphous SiO₂/largely crystalline HfO₂ with an oxide layer of Ti, at 10.9×10¹⁴ cations/cm²", "family": "thinner and thicker dipole layers between amorphous silica and largely crystalline hafnia", "design": {"dopant": "Ti", "codopant": null, "share": 50, "cations": 12}, "added_cations_1e14_per_cm2": {"Ti": 10.88}, "method": "Learned potentials made this structure. NEP89 quenched the two films, and PET-MAD relaxed them, and then, with every mass set to 25 u, melted the middle of the stack at 5000 K, held it at 3200 K for 4.5 ps, cooled it to 1400 K in 9 ps and then to 100 K, and relaxed it. r²SCAN at 500 eV (PAW, Γ point, dipole correction) then relaxed it for up to 12 steps, towards 0.12 eV/Å. Atoms tagged 0 stayed where the potentials put them, and those tagged 2 moved as one body. The undoped stacks' and crystalline oxides' values were calculated beforehand in the DFT code, with the same PAW files. A threshold shift is the vacuum step of a blank, which is the same stack with a layer of HfO₂, less this stack's. The blank's layer has as many cations as this one. What HSE06 adds to the blank is taken from a blank with eight. No cell was tested for whether bonds still join the silica to the hafnia.", "check_against_measurements": "At this dose the method failed its check. With La, Al and Y, mean shifts from the blank were 0.37 V off, where predicting no shift gives 0.29, though the three came out in the measured order. From the stack with no layer, which wasn't the check's zero, they were 0.20 V off. The measured values were interpolated or scaled from other doses, and the other elements and quantities are unchecked at this one. Measured with Ti alone, in other stacks: about +0.25 V for 1 nm of its oxide (Maeng et al., Applied Physics Letters 96, 082905, 2010).", "limits": "There is no silicon channel, gate metal or fixed charge, and the layer was put at the interface by hand. The potentials have no explicit long-range electrostatics. PET-MAD's energies favour large dipoles more than r²SCAN's do, so it probably exaggerates differences between layers. The slab's free faces can set its gap. The melt's height is fixed by an assumed volume for each oxide, which the added thickness mostly repeats.", "note": "This is one small glass. Its step scatters from glass to glass by 0.6 to 1.2 V, depending on the layer, so only the mean of many is a prediction. A state's shares are as the DFT code divides it among the atoms, and another division would give other shares.", "zero_of_the_shifts": "The blank only adds HfO₂ to HfO₂, which should shift nothing, yet its vacuum step lies 0.41 ± 0.05 V from that of the stack with no layer, for an unknown cause. So the zero of these shifts is unsure by about that much, and those from the blank were mostly more negative than the measured ones. This layer's mean shift is negative from the blank and positive from the stack with no layer, so the calculation doesn't show which way it moves a threshold.", "threshold_shift_of_all_cells_V": {"mean": -0.198, "standard_error": 0.073, "cells": 126, "mean_from_the_stack_with_no_layer": 0.211}, "r2SCAN": {"vacuum_step_hafnia_less_silica_eV": -1.814, "slab_gap_eV": 3.157, "highest_filled_state_shares": {"O": 0.94, "Si": 0.0, "Hf": 0.06, "Ti": 0.0}, "lowest_empty_state_shares": {"O": 0.21, "Si": 0.0, "Hf": 0.02, "Ti": 0.78}, "threshold_shift_V": 0.158, "largest_force_left_eV_per_angstrom": 0.094, "dopants": {"Ti": {"effective_coordination_number": 4.42, "oxygen_bond_angstrom": 1.861, "share_of_its_oxygens_on_Si": 0.31, "share_of_its_oxygens_on_Hf": 0.44}}, "Si_O_Si_bridges": 42, "oxygens_on_one_Si": 12, "O_O_bonds": 0}, "structure_from_the_learned_potentials": {"cell_angstrom": [10.5, 10.5, 30.0], "elements": "O O O O O O O O Si O Si O O O Si O Si O O Si O Si O O Si Si Si O O O Si O O O Si O Si O O O Si O O O O O O O O Si Si Si Si O Si O O O O Si O O Si O Si O Si O O O Si Si Hf O O Hf Hf O O O O Hf O O O O O Hf O Hf O O O O Hf O O Hf O Hf O Hf O O O O O O Hf O O O O Hf Hf Hf O Hf O O Hf O O O Hf O Hf O O O Hf Hf O O Hf O Hf O O O Hf O Hf O O Ti O Ti O Ti O Ti O Ti O O Ti O O Ti O O Ti Ti O O O O Ti O O O O O Ti O Ti O O O", "tags": "001010101101101100101000000111100101010101101000101000101111001110101011212122221212212111121121211212122211222212112122112122122122112111121211111111111111111111111111111111111111", "positions_angstrom": [[5.346, 7.885, 5.529], [6.791, 5.822, 5.93], [7.102, 10.054, 10.389], [0.037, 2.566, 6.745], [8.1, 8.245, 12.028], [3.437, 4.273, 8.164], [9.904, 4.867, 9.779], [1.665, 0.792, 5.777], [2.976, 9.387, 10.486], [7.668, 1.935, 10.417], [1.586, 2.216, 6.539], [7.324, 4.953, 10.052], [10.438, 8.519, 10.879], [2.336, 8.826, 7.276], [7.997, 0.596, 9.549], [0.234, 3.582, 11.962], [7.77, 0.373, 6.378], [4.191, 5.452, 5.906], [7.015, 6.319, 13.285], [1.474, 7.513, 7.752], [5.459, 1.857, 11.964], [8.383, 5.905, 6.199], [7.542, 0.557, 7.973], [5.347, 9.317, 7.726], [9.937, 8.491, 5.989], [5.214, 8.133, 8.84], [2.143, 9.734, 5.914], [8.963, 5.683, 12.098], [5.15, 4.731, 12.358], [3.789, 8.491, 9.461], [0.21, 10.129, 10.717], [5.153, 6.782, 7.925], [8.458, 3.424, 8.065], [0.382, 0.336, 12.16], [2.932, 2.97, 8.979], [4.01, 10.443, 11.092], [5.375, 6.476, 6.328], [3.866, 5.261, 15.17], [8.534, 5.994, 7.824], [2.428, 8.268, 11.551], [9.028, 3.075, 6.567], [7.494, 3.427, 12.504], [1.952, 3.572, 10.12], [8.937, 9.77, 6.079], [0.897, 6.101, 11.587], [9.098, 7.178, 5.453], [3.725, 9.862, 5.473], [1.899, 6.135, 6.972], [9.584, 0.264, 9.736], [8.52, 4.809, 8.935], [6.749, 8.786, 11.311], [2.922, 4.879, 6.733], [5.168, 9.394, 6.097], [10.449, 7.977, 7.444], [5.911, 9.865, 16.434], [0.84, 8.941, 5.21], [6.19, 7.806, 10.105], [1.669, 10.192, 9.934], [7.618, 0.873, 13.01], [1.838, 3.35, 11.73], [6.382, 10.398, 5.664], [2.355, 1.893, 7.926], [1.181, 7.479, 10.843], [4.153, 2.231, 9.737], [7.088, 1.962, 11.952], [8.192, 1.866, 5.87], [4.101, 1.54, 11.193], [2.261, 3.598, 5.941], [1.555, 7.155, 9.309], [8.988, 4.465, 5.715], [10.231, 5.006, 11.346], [8.465, 7.007, 13.024], [3.901, 2.378, 24.365], [9.303, 4.149, 20.838], [2.612, 4.132, 24.735], [5.638, 7.871, 19.31], [1.236, 4.13, 23.265], [0.113, 9.381, 22.968], [7.893, 5.874, 22.774], [7.888, 9.375, 22.774], [6.842, 4.138, 21.151], [3.898, 9.378, 24.365], [8.265, 4.128, 17.372], [5.366, 5.879, 22.967], [5.052, 7.628, 24.786], [1.643, 2.37, 19.162], [2.64, 9.379, 22.782], [2.404, 5.142, 16.914], [4.597, 9.616, 19.713], [0.202, 4.025, 19.315], [2.893, 0.701, 16.732], [7.858, 7.627, 24.726], [6.752, 0.623, 21.127], [3.955, 4.24, 20.46], [1.235, 7.631, 23.267], [9.565, 5.807, 19.021], [2.607, 0.629, 24.736], [2.886, 9.255, 20.661], [1.467, 7.66, 20.926], [3.903, 5.878, 24.363], [9.311, 0.646, 20.998], [6.487, 4.13, 23.26], [1.227, 9.205, 15.351], [10.298, 7.631, 24.79], [5.054, 4.129, 24.787], [2.61, 7.632, 24.738], [5.705, 3.096, 16.578], [1.412, 4.159, 21.106], [9.146, 9.378, 24.357], [2.643, 5.882, 22.781], [0.116, 2.381, 22.969], [5.362, 9.381, 22.97], [3.054, 3.182, 16.704], [9.148, 2.38, 24.358], [5.007, 6.745, 15.981], [0.296, 0.674, 19.562], [5.049, 0.63, 24.789], [2.918, 2.557, 20.694], [7.856, 0.631, 24.722], [10.296, 0.63, 24.786], [0.175, 7.526, 19.25], [5.768, 0.648, 17.43], [7.859, 4.132, 24.735], [6.665, 7.632, 21.104], [6.479, 0.63, 23.257], [7.89, 2.388, 22.774], [8.289, 9.347, 20.703], [0.119, 5.882, 22.974], [10.301, 4.128, 24.788], [1.707, 0.598, 21.152], [1.233, 0.63, 23.265], [9.148, 5.878, 24.36], [9.607, 2.313, 19.154], [9.307, 7.196, 16.848], [6.482, 7.63, 23.256], [0.434, 0.62, 17.397], [2.821, 5.765, 20.643], [6.99, 6.334, 18.88], [1.118, 1.773, 14.931], [2.641, 2.376, 22.783], [8.038, 5.796, 20.655], [5.364, 2.381, 22.969], [8.139, 2.456, 20.696], [4.404, 1.54, 19.997], [5.672, 9.057, 12.478], [4.371, 9.478, 13.729], [7.008, 9.41, 19.162], [8.087, 5.942, 17.372], [5.37, 8.506, 17.167], [5.821, 0.608, 19.475], [2.489, 4.355, 12.816], [1.683, 9.801, 17.08], [8.153, 1.694, 15.928], [1.409, 2.161, 16.688], [6.996, 2.126, 19.046], [2.758, 10.214, 13.549], [7.304, 2.613, 17.235], [9.22, 7.521, 20.837], [1.268, 6.125, 15.627], [0.188, 7.537, 15.667], [6.842, 6.137, 16.112], [9.824, 9.364, 19.267], [4.041, 4.208, 13.679], [4.392, 1.919, 16.078], [2.735, 2.01, 11.959], [4.227, 8.004, 14.652], [9.572, 7.347, 14.123], [3.976, 7.386, 20.426], [6.904, 5.003, 11.901], [1.101, 8.004, 17.476], [1.912, 9.746, 19.036], [7.297, 9.543, 15.688], [9.761, 10.266, 14.464], [0.697, 3.824, 17.21], [8.167, 0.362, 14.694], [1.682, 5.643, 18.926], [1.004, 0.209, 13.925], [3.973, 6.27, 17.597], [5.015, 0.041, 15.198], [4.276, 2.534, 14.405]]}, "structure_after_r2SCAN": {"cell_angstrom": [10.5, 10.5, 30.0], "elements": "O O O O O O O O Si O Si O O O Si O Si O O Si O Si O O Si Si Si O O O Si O O O Si O Si O O O Si O O O O O O O O Si Si Si Si O Si O O O O Si O O Si O Si O Si O O O Si Si Hf O O Hf Hf O O O O Hf O O O O O Hf O Hf O O O O Hf O O Hf O Hf O Hf O O O O O O Hf O O O O Hf Hf Hf O Hf O O Hf O O O Hf O Hf O O O Hf Hf O O Hf O Hf O O O Hf O Hf O O Ti O Ti O Ti O Ti O Ti O O Ti O O Ti O O Ti Ti O O O O Ti O O O O O Ti O Ti O O O", "tags": "001010101101101100101000000111100101010101101000101000101111001110101011212122221212212111121121211212122211222212112122112122122122112111121211111111111111111111111111111111111111", "positions_angstrom": [[5.346, 7.885, 5.529], [6.791, 5.822, 5.93], [7.357, 9.966, 10.378], [0.037, 2.566, 6.745], [8.134, 8.101, 12.043], [3.437, 4.273, 8.164], [9.882, 4.886, 9.804], [1.665, 0.792, 5.777], [2.962, 9.368, 10.453], [7.647, 1.919, 10.381], [1.586, 2.216, 6.539], [7.308, 4.933, 10.028], [10.398, 8.604, 10.762], [2.336, 8.826, 7.276], [8.069, 0.611, 9.51], [0.21, 3.573, 11.95], [7.77, 0.373, 6.378], [4.191, 5.452, 5.906], [6.89, 6.239, 13.275], [1.474, 7.513, 7.752], [5.471, 1.765, 11.932], [8.383, 5.905, 6.199], [7.542, 0.557, 7.973], [5.347, 9.317, 7.726], [9.937, 8.491, 5.989], [5.214, 8.133, 8.84], [2.143, 9.734, 5.914], [8.895, 5.568, 12.174], [5.078, 4.644, 12.127], [3.794, 8.434, 9.486], [0.248, 10.197, 10.591], [5.153, 6.782, 7.925], [8.458, 3.424, 8.065], [0.44, 0.407, 12.029], [2.932, 2.97, 8.979], [3.994, 10.416, 11.081], [5.375, 6.476, 6.328], [3.959, 5.19, 14.99], [8.534, 5.994, 7.824], [2.347, 8.298, 11.528], [9.028, 3.075, 6.567], [7.432, 3.38, 12.506], [1.919, 3.548, 10.099], [8.937, 9.77, 6.079], [0.776, 6.175, 11.615], [9.098, 7.178, 5.453], [3.725, 9.862, 5.473], [1.899, 6.135, 6.972], [9.682, 0.41, 9.605], [8.52, 4.809, 8.935], [6.862, 8.732, 11.263], [2.922, 4.879, 6.733], [5.168, 9.394, 6.097], [10.449, 7.977, 7.444], [5.962, 9.771, 16.262], [0.84, 8.941, 5.21], [6.237, 7.81, 10.057], [1.712, 10.196, 9.828], [7.667, 0.804, 12.915], [1.806, 3.338, 11.702], [6.382, 10.398, 5.664], [2.355, 1.893, 7.926], [1.1, 7.514, 10.812], [4.151, 2.223, 9.73], [7.088, 1.917, 11.917], [8.192, 1.866, 5.87], [4.096, 1.516, 11.174], [2.261, 3.598, 5.941], [1.532, 7.136, 9.308], [8.988, 4.465, 5.715], [10.188, 5.004, 11.377], [8.381, 6.88, 13.087], [4.0, 2.255, 24.142], [9.399, 3.993, 20.685], [2.711, 4.008, 24.512], [5.724, 7.753, 19.1], [1.334, 4.007, 23.042], [0.212, 9.257, 22.746], [7.992, 5.75, 22.552], [7.987, 9.252, 22.551], [6.921, 4.005, 20.93], [3.997, 9.255, 24.143], [8.328, 4.053, 17.095], [5.465, 5.756, 22.744], [5.151, 7.505, 24.563], [1.741, 2.257, 18.925], [2.738, 9.255, 22.56], [2.494, 5.085, 16.716], [4.741, 9.492, 19.649], [0.285, 3.89, 19.142], [2.996, 0.635, 16.519], [7.956, 7.504, 24.504], [6.85, 0.519, 20.911], [4.004, 4.141, 20.178], [1.334, 7.508, 23.044], [9.589, 5.58, 18.848], [2.706, 0.505, 24.514], [2.949, 9.122, 20.44], [1.548, 7.544, 20.676], [4.002, 5.755, 24.14], [9.412, 0.519, 20.78], [6.586, 4.007, 23.037], [1.283, 9.106, 15.181], [10.397, 7.508, 24.567], [5.153, 4.006, 24.565], [2.708, 7.508, 24.516], [5.783, 3.017, 16.386], [1.502, 4.037, 20.894], [9.245, 9.255, 24.135], [2.742, 5.759, 22.559], [0.215, 2.258, 22.746], [5.461, 9.258, 22.747], [3.117, 3.125, 16.517], [9.247, 2.256, 24.136], [5.108, 6.677, 15.756], [0.397, 0.552, 19.343], [5.148, 0.507, 24.567], [3.016, 2.45, 20.457], [7.955, 0.508, 24.5], [10.395, 0.506, 24.564], [0.183, 7.339, 18.922], [5.805, 0.546, 17.26], [7.958, 4.009, 24.513], [6.759, 7.508, 20.888], [6.578, 0.507, 23.035], [7.989, 2.264, 22.552], [8.4, 9.214, 20.468], [0.218, 5.758, 22.751], [10.4, 4.005, 24.566], [1.792, 0.478, 20.94], [1.332, 0.507, 23.042], [9.247, 5.754, 24.138], [9.698, 2.195, 18.938], [9.531, 7.171, 16.975], [6.581, 7.507, 23.034], [0.524, 0.518, 17.183], [2.877, 5.67, 20.415], [7.06, 6.191, 18.687], [1.139, 1.741, 14.775], [2.74, 2.253, 22.56], [8.113, 5.641, 20.451], [5.462, 2.258, 22.747], [8.238, 2.313, 20.483], [4.481, 1.44, 19.729], [5.759, 9.061, 12.384], [4.402, 9.443, 13.575], [7.117, 9.289, 18.931], [8.19, 5.858, 17.214], [5.375, 8.428, 16.986], [5.908, 0.486, 19.269], [2.442, 4.386, 12.756], [1.821, 9.738, 16.888], [8.249, 1.559, 15.793], [1.467, 2.107, 16.531], [7.098, 2.012, 18.83], [2.79, 10.22, 13.465], [7.375, 2.53, 17.039], [9.308, 7.379, 20.568], [1.33, 6.05, 15.435], [0.292, 7.48, 15.572], [6.996, 6.218, 15.962], [9.964, 9.243, 19.058], [4.039, 4.127, 13.51], [4.452, 1.85, 15.902], [2.757, 2.034, 11.952], [4.263, 7.956, 14.487], [9.459, 7.201, 14.222], [4.052, 7.253, 20.164], [6.849, 4.941, 11.841], [1.349, 7.919, 17.302], [2.09, 9.739, 18.805], [7.358, 9.409, 15.556], [9.813, 10.126, 14.294], [0.767, 3.753, 17.022], [8.226, 0.233, 14.567], [1.718, 5.558, 18.705], [1.036, 0.176, 13.791], [4.087, 6.17, 17.381], [5.112, -0.023, 15.011], [4.294, 2.458, 14.237]]}, "run_times": ["melt and quench of 2 cells with the learned potential PET-MAD, 64 runs (180 atoms): 2,387 to 5,662 s each on 4 vCPUs (AMD EPYC, Intel Xeon).", "r²SCAN relaxation, 128 runs (180 atoms): 97 to 650 s each on 16 vCPUs (AMD EPYC, Intel Xeon).", "HSE06 single point, 4 runs (180 atoms): 464 to 600 s each on 16 vCPUs (AMD EPYC)."]}